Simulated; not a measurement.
{"series": "desorption of a radical, as the crystal changes (reaction: CH₃* → CH₃(g); face: (000-1); cover of the other sites: H; other atom's group: H)", "what_changes": "the crystal", "about": "These values are gathered from the members' own records, and the series may have further members that aren't given here. A pair of members is compared in the methods that have both. The methods disagree on it if two put it in opposite orders, each by more than any stated margin, and it's otherwise too close to tell if one is within that margin. Signs are counted likewise. A percentage is null where the mean size is within the margin. Agreement between methods doesn't show that they're right.", "quantities": [{"quantity": "the desorption energy, in eV", "methods_and_checks": ["Plane-wave PAW DFT on slabs in the DFT code, with no zero-point terms. A learned potential proposed the structures, r²SCAN+rVV10 converged them, and any other method is a single point on those. Too few measurements were found to check this sort of step. Against the measured barrier to methyl's desorption from GaAs(001), whose face and coverage needn't be ours, r²SCAN+rVV10 was 0.37 eV too low (19% of its size). On the same structures the error was 0.26 eV (13%) in HSE06-D3(BJ), 0.36 eV (18%) in rev-vdW-DF2, 0.74 eV (38%) in RPBE. RPBE has no dispersion term, so can put a state that dispersion binds, as it does a large adsorbed molecule, far too high. The methods' agreement is therefore also counted without it."], "members": [{"member": "4H-SiC, at a surface C atom", "r²SCAN+rVV10": 3.59, "HSE06-D3(BJ)": 3.88, "rev-vdW-DF2": 3.85, "RPBE": 3.22, "ωB97M-V": 4.07}, {"member": "GaN, at a surface N atom, with one top atom in four uncovered", "r²SCAN+rVV10": 3.64, "HSE06-D3(BJ)": 3.95, "rev-vdW-DF2": 3.86, "RPBE": 3.25}, {"member": "InN, at a surface N atom, with one top atom in four uncovered", "r²SCAN+rVV10": 3.52, "HSE06-D3(BJ)": 3.8, "rev-vdW-DF2": 3.75, "RPBE": 3.21}], "agreement": {"margin": 0.03, "all methods but RPBE": {"on_each_member's_sign": {"agree": 3, "disagree": 0}, "on_each_pair's_order": {"agree": 2, "disagree": 0, "too_close_to_tell": 1}}, "all methods": {"on_each_member's_sign": {"agree": 3, "disagree": 0}, "on_each_pair's_order": {"agree": 1, "disagree": 0, "too_close_to_tell": 2}}, "HSE06-D3(BJ) against r²SCAN+rVV10": {"on_each_member's_sign": {"agree": 3, "disagree": 0}, "on_each_pair's_order": {"agree": 3, "disagree": 0}, "mean_difference": 0.293, "mean_absolute_difference_as_percent_of_the_mean_size": 8.2, "mean_absolute_difference_in_changes_between_members_as_percent_of_their_mean_size": 25.0}, "rev-vdW-DF2 against r²SCAN+rVV10": {"on_each_member's_sign": {"agree": 3, "disagree": 0}, "on_each_pair's_order": {"agree": 2, "disagree": 0, "too_close_to_tell": 1}, "mean_difference": 0.237, "mean_absolute_difference_as_percent_of_the_mean_size": 6.6, "mean_absolute_difference_in_changes_between_members_as_percent_of_their_mean_size": 33.3}, "RPBE against r²SCAN+rVV10": {"on_each_member's_sign": {"agree": 3, "disagree": 0}, "on_each_pair's_order": {"agree": 1, "disagree": 0, "too_close_to_tell": 2}, "mean_difference": -0.357, "mean_absolute_difference_as_percent_of_the_mean_size": 10.0, "mean_absolute_difference_in_changes_between_members_as_percent_of_their_mean_size": 66.7}}}]}